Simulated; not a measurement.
{"formula": "CeEu2TaO6", "space_group": "P2_1/c", "property": "electric field gradients and quadrupole couplings", "method": {"name": "r²SCAN+U (U = 1 eV on Ce)", "program": "dft", "known_error": "In our tests on 74 crystals, none a known magnet or with a U, 83 quadrupole couplings lay typically 10% from the measured ones, but small ones can be far off, and in four salts with nearly degenerate d orbitals Fe's Mössbauer splittings were mostly 1.6 to 3 times too large."}, "notes": ["The gradients are for atoms at rest. Vzz is the tensor's principal value of largest size. A coupling is the size of eQVzz/h, for the isotope's tabulated quadrupole moment Q (Stone, IAEA, INDC(NDS)-0833, 2021). A site's number counts its element's sites in the structure's order.", "Spin–orbit coupling is left out, which can move the gradients at and beside Ce, Eu and Ta. In our tests it moved some heavy elements' by next to nothing, and Bi's in Bi₂Se₃ by over half.", "We haven't compared a gradient at Eu with measurement, so the known error doesn't cover it.", "The gradients are those of the magnetic state, whose order, uneven filling of the orbitals or slight distortion can give a site a gradient or an asymmetry that the structure's symmetry forbids. Where it makes a site's atoms differ, the largest is given. An NQR line leaves out the hyperfine field of that order, which would split it.", "The remaining notes are on the crystal's structure and ground state.", "r²SCAN can make the volume of a compound of divalent Eu 5% too small.", "r²SCAN puts europium's filled 4f states too high, so the real gap may be much wider than r²SCAN's.", "With spin–orbit coupling a gap in r²SCAN+U is usually too narrow, so it needn't be nearer the real one than the gap without.", "r²SCAN+U can choose the wrong magnetic order, or give one to a crystal that really has none."], "caution": "Some of these results are doubtful; see the notes after them.", "structure": {"cell": {"a": 5.823, "b": 6.029, "c": 10.151, "beta": 124.7}, "sites": [["Ce", "2a", 0, 0, 0], ["Eu", "4e", 0.2644, 0.0527, 0.7484], ["Ta", "2d", 0.5, 0, 0.5], ["O", "4e", 0.1652, 0.0425, 0.2741], ["O", "4e", 0.2759, 0.6823, 0.0529], ["O", "4e", 0.3883, 0.2254, 0.0636]], "relaxed_in": "r²SCAN+U (U = 1 eV on Ce)", "starting_structure": "a calculated one from the Open Quantum Materials Database"}, "values": {"sites": {"Ce": {"Vzz_1e21_V_per_m2": null}, "Eu": {"Vzz_1e21_V_per_m2": -12.4, "asymmetry": 0.55, "isotope": "151Eu", "quadrupole_coupling_size_MHz": 270, "highest_NQR_line_MHz": 76.9}, "Ta": {"Vzz_1e21_V_per_m2": -5.44, "asymmetry": 0.99, "isotope": "181Ta", "quadrupole_coupling_size_MHz": 417, "highest_NQR_line_MHz": 80.0}, "O1": {"Vzz_1e21_V_per_m2": -0.86, "asymmetry": 0.22, "Vzz_axis": "at 64° to its shortest bond (to Ta)", "isotope": "17O", "quadrupole_coupling_size_MHz": 0.535, "highest_NQR_line_MHz": 0.159}, "O2": {"Vzz_1e21_V_per_m2": 1.56, "asymmetry": 0.55, "Vzz_axis": "at 84° to its shortest bond (to Ta)", "isotope": "17O", "quadrupole_coupling_size_MHz": 0.965, "highest_NQR_line_MHz": 0.275}, "O3": {"Vzz_1e21_V_per_m2": -1.48, "asymmetry": 0.88, "Vzz_axis": "at 75° to its shortest bond (to Ta)", "isotope": "17O", "quadrupole_coupling_size_MHz": 0.914, "highest_NQR_line_MHz": 0.247}}}, "ground_state": {"method": "r²SCAN+U", "program": "dft", "energy_above_hull_meV_per_atom": 20, "magnetic_order": "ferromagnetic"}, "notes_on_the_results": {"notes": ["In 10²¹ V/m², Vzz comes out as +5.15 (asymmetry 0.64) at Ce. That isn't given as a value, since the f shell may be partly filled, and this calculation can't be relied on for which of its orbitals are filled.", "By Löwdin's projections, O1's p orbital along the axis of Vzz holds 1.66 electrons, and the two across it 1.65 each on average; O2's p orbital along the axis of Vzz holds 1.64 electrons, and the two across it 1.65 each on average; O3's p orbital along the axis of Vzz holds 1.67 electrons, and the two across it 1.64 each on average. These counts move charge from anions to cations, so they compare only between sites with like neighbours, and to about 0.03 electron. In our tests an imbalance of under 0.2 electron followed the gradient poorly.", "Where the asymmetry is near 1, Vzz's sign and axis say little.", "The remaining notes are on the crystal's structure and ground state.", "Learned potentials relaxed some other structures of this formula and put them higher, and DFT didn't calculate them, so one may still be lower.", "Going by its formulas, the lowest mixture of competing phases holds more trivalent Eu than the crystal does. r²SCAN binds that ion too weakly, and so puts the crystal too low against that mixture.", "The electrons with a U may settle in several states, and this is the lowest that a search found in this cell."]}, "run_times": {"this_property": ["r²SCAN+U single point with electric field gradients (20 atoms, 144 k-points, spin-polarised): 4.3 min on 16 vCPUs (Intel Xeon).", "r²SCAN+U single point (20 atoms, 144 k-points, spin-polarised): 3.0 min on 16 vCPUs (Intel Xeon).", "Together these used 1.9 vCPU-hours."]}}